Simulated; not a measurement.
{"formula": "Nb6PdPt", "space_group": "Pm-3", "property": "electric field gradients and quadrupole couplings", "method": {"name": "r²SCAN", "program": "dft", "known_error": "In our tests on 74 crystals, 83 quadrupole couplings of various elements lay typically 10% from the measured ones, and within 25% four times in five, though small ones can be far off."}, "notes": ["The gradients are for atoms at rest. Vzz is the tensor's principal value of largest size. A coupling is the size of eQVzz/h, for the isotope's tabulated quadrupole moment Q (Stone, IAEA, INDC(NDS)-0833, 2021).", "Spin–orbit coupling is left out, which can move the gradients at and beside Pt. In our tests it moved some heavy elements' by next to nothing, and Bi's in Bi₂Se₃ by over half."], "values": {"sites": {"Nb": {"Vzz_1e21_V_per_m2": 8.63, "asymmetry": 0.17, "Vzz_axis": "along ⟨100⟩ (towards a neighbouring Nb)", "isotope": "93Nb", "quadrupole_coupling_size_MHz": 66.8, "highest_NQR_line_MHz": 11.1}, "Pd": {"Vzz_1e21_V_per_m2": 0.0}, "Pt": {"Vzz_1e21_V_per_m2": 0.0}}}, "structure": {"cell": {"a": 5.173}, "sites": [["Nb", "6f", 0.2514, 0, 0.5], ["Pd", "1a", 0, 0, 0], ["Pt", "1b", 0.5, 0.5, 0.5]], "relaxed_in": "r²SCAN", "starting_structure": "a calculated one from the Materials Project"}, "ground_state": {"method": "r²SCAN", "program": "dft", "energy_above_hull_meV_per_atom": 24, "magnetic_order": "none"}, "notes_on_the_results": {"notes": ["By Löwdin's projections, Nb's d orbitals hold 4.31 electrons, and dxy + dx²−y² − (dxz + dyz)/2 − dz² is −0.36, with z along the axis of Vzz. These counts move charge from anions to cations, so they compare only between sites with like neighbours, and to about 0.03 electron. A positive imbalance makes Vzz more positive, but uneven p orbitals, which aren't counted, often outweigh it."]}, "run_times": {"this_property": ["r²SCAN single point with electric field gradients (8 atoms, 2,662 k-points): 9 s on 16 vCPUs (AMD EPYC).", "r²SCAN single point with electric field gradients (8 atoms, 1,372 k-points): 20 s on 4 vCPUs (AMD EPYC).", "r²SCAN single point (8 atoms, 686 k-points): 14 s on 4 vCPUs (AMD EPYC).", "Together these used 4.7 vCPU-minutes."]}}